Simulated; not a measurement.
{"formula": "Pd5InTe", "space_group": "P4/mmm", "property": "optical response and colour of a metal", "method": {"name": "r²SCAN", "program": "dft", "known_error": "In our tests on 21 metals, its reflectance near 633 nm missed the measured one by 4 percentage points in the median, but by 19 to 28 in copper, TiN and AuAl₂, and in an earlier test by 38 in VN."}, "notes": ["The spectrum is that of independent particles, without local fields or spin–orbit coupling. The free electrons' damping isn't calculated, but taken as 0.1 eV. The transitions between bands are smeared by 0.1 eV, and their lifetimes, which would smooth peaks and dips, are left out.", "A reflectance is a flat surface's at normal incidence, and the colour is that of its mirror reflection in daylight. They and ε are means over polarisations. The film is free-standing and has that mean ε, and the sunlight is AM1.5G. The sphere is far smaller than the wavelength, and a value for a range is a mean over photon energy.", "The lowest plasmon is taken as the first energy at which ε₁ rises through zero with an ε₂ under 2, or under 5 if that zero is sharp."], "structure": {"cell": {"a": 4.089, "c": 7.346}, "sites": [["Pd", "1a", 0, 0, 0], ["Pd", "4i", 0, 0.5, 0.2646], ["In", "1c", 0.5, 0.5, 0], ["Te", "1b", 0, 0, 0.5]], "relaxed_in": "r²SCAN", "starting_structure": "a calculated one from the Alexandria database"}, "values": {"unscreened_plasma_energy_of_free_electrons_eV": 3.52, "least_unscreened_plasma_energy_over_polarisations_eV": 3.43, "polarisation_of_plasmon_and_onset": "none, as they are those of the mean ε", "lowest_plasmon_eV": null, "interband_onset_eV": null, "reflectance_percent": {"450 nm": 58, "550 nm": 63, "633 nm": 67, "650 nm": 67}, "permittivity_at_633_nm": {"ε1": -12, "ε2": 22}, "interband_ε2": {"0.5 eV": 75, "0.75 eV": 47, "1 eV": 40, "1.25 eV": 41, "1.5 eV": 39, "2 eV": 20, "3 eV": 8.7, "5 eV": 5.4}, "plasmonic_quality_−ε1/ε2_at_633_nm": 0.55, "colour_CIELAB": {"L*": 84, "a*": 1, "b*": 4, "C*": 5}, "sunlight_absorbed_by_an_opaque_piece_percent": 36, "daylight_through_a_10_nm_film_percent": 24, "width_of_hyperbolic_range_eV": 0.0, "absorption_of_a_small_sphere_in_water_um2_per_um3": {"400 to 700 nm": 19, "700 to 1350 nm": 3.6}, "mean_interband_ε2_from_800_to_2500_nm": 45}, "ground_state": {"method": "r²SCAN", "program": "dft", "energy_above_hull_meV_per_atom": 2, "magnetic_order": "none"}, "notes_on_the_results": {"notes": ["The free electrons' plasma energy is 3.52 eV (3.4 across c and 3.7 along c). The mean ε₁ first rises through zero at 0.73 eV, but with an ε₂ of 50 that is too damped to count as a plasmon. The mean ε has no plasmon up to 24 eV.", "Up to 8 eV, the mean ε₂ of the transitions between bands has a local peak of 77 at 0.5 eV. It is already over 1 at 0.3 eV, the lowest energy that is looked at, so no onset is given.", "At 633 nm, depending on the polarisation, it reflects 65% across c and 71% along c, a contrast of 7 points by the unrounded values.", "The absorption of a small sphere of it in water has no strong, clear peak between 0.5 and 5 eV, but rises to 67 μm² per μm³ by 5 eV. The sphere's plasmon needs ε₁ near −3.5 and a small ε₂.", "From 6.62 eV to 8 eV, the highest that is looked at, ε₁ is negative for one polarisation and positive for another, and that is the widest of several such stretches. But to count as hyperbolic it has to be larger in size than ε₂ in both, and no such range is 0.05 eV wide. Within that stretch it comes nearest at 7.07 eV, where ε is 0.48 + 4.0i across c and −0.52 + 4.4i along c."]}, "run_times": {"this_property": ["r²SCAN single point with independent-particle optics (7 atoms, 486 k-points, 123 bands, k·p interpolation between the k-points): 1.8 min on 4 vCPUs (AMD EPYC)."]}}